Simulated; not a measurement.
{"formula": "K4Mg2PbSn", "space_group": "Amm2", "property": "refractive index and optical absorption", "method": {"name": "r²SCAN with spin–orbit coupling, by independent particles, with the shift that would give HSE06's gap without the coupling, and without excitons, local fields or phonons", "program": "dft", "known_error": "In our tests it missed 15 measured gaps of compounds of Tl, Pb or Bi by 0.4 eV on average, mostly too low, and eight refractive indices were 4% too high."}, "notes": ["Each transition is smeared by 0.1 eV, which limits how well an onset is placed.", "The remaining notes are on the crystal's structure and ground state.", "Without spin–orbit coupling, the gap in r²SCAN of a compound of Pb, Bi or Po can be far wider than the real one, as it is in PbTe and Bi₂Te₃."], "caution": "Some of these results are doubtful; see the notes after them.", "structure": {"cell": {"a": 6.512, "b": 11.063, "c": 8.783}, "sites": [["K", "4d", 0, 0.1703, 0], ["K", "4e", 0.5, 0.172, 0.2743], ["Mg", "4c", 0.2509, 0, 0.6403], ["Pb", "2a", 0, 0, 0.3776], ["Sn", "2b", 0.5, 0, 0.8985]], "relaxed_in": "r²SCAN", "starting_structure": "a calculated one from the Open Quantum Materials Database"}, "values": {"refractive_index_at_long_wavelengths": 3.71, "electronic_permittivity": 13.8, "refractive_index_at_589_nm": 2.77, "refractive_index_at_589_nm_by_polarisation": {"along a": 3.24, "along b": 2.12, "along c": 2.91}, "birefringence_at_long_wavelengths": 0.771, "birefringence_at_589_nm": 1.118, "abbe_number": null, "onset_of_direct_absorption_at_1_per_μm_eV": 0.54, "onset_above_band_gap_eV": 0.34, "onset_of_direct_absorption_at_10_per_μm_eV": 1.17, "direct_absorption_at_589_nm_per_μm": 70, "efficiency_of_an_ideal_solar_cell_0.5_μm_thick_by_direct_absorption_percent": 1.6}, "ground_state": {"method": "r²SCAN", "program": "dft", "energy_above_hull_meV_per_atom": 0, "magnetic_order": "none"}, "notes_on_the_results": {"notes": ["Every transition is moved up by 0.01 eV, which without the coupling would make the least direct gap 0.53 eV, as in HSE06. The coupling narrows r²SCAN's least direct gap by 0.12 eV, to 0.39 eV, which the shift makes 0.41 eV. It narrows r²SCAN's band gap by 0.03 eV, and the same change turns the 0.24 eV in HSE06 into 0.21 eV.", "Some polarisation reaches 1 per μm at 0.44 eV, and at 0.67 eV all of them do, a spread of 0.23 eV. By axis, it is first reached at 0.44 eV along a, 0.54 eV along b and 0.67 eV along c.", "Up to 7 eV, the mean ε₂, smoothed by 0.1 eV, has a peak of 21 at 1.9 eV.", "Light of 589 nm lies above the direct gap, so the index there is the real part of a complex one, which we haven't tested and which can change fast with the wavelength. The mean index doesn't rise from 656 nm to 486, where it is 3.68 and 1.61, so it has no Abbe number.", "Sunlight (AM1.5G) offers 69.0 mA/cm² above the band gap of 0.21 eV, of which a film 500 nm thick on a mirror, with no reflection at its front, absorbs 64.8 by direct transitions. With only the radiative loss of a perfect absorber with that gap, a film's efficiency would be 1.6%.", "Without the coupling, by the same functional and shift, absorption would reach 1 per μm at 0.63 eV, which is 0.39 eV above its band gap of 0.24 eV; the spread between polarisations would be 0.26 eV; at 589 nm the absorption would be 76 per μm and the index 2.76; a film's efficiency would be 2.2%.", "The coupling could be strong enough here to have inverted the bands, which this crystal's symmetry wouldn't show. If it has, this isn't an ordinary insulator's spectrum.", "The onsets share the error of HSE06's gap. In our tests on 27 semiconductors to which it gave under 1 eV, HSE06 missed the measured gap by 0.2 eV on average."]}, "run_times": {"this_property": ["r²SCAN single point, 2 runs (8 atoms): 4 s (36 k-points) and 8 s (144 k-points) on 4 vCPUs (AMD EPYC).", "HSE06 single point with band energies, 2 runs (8 atoms, 54 k-points): 33 s (bands at 6 k-points) and 39 s (bands at 4 k-points) on 16 vCPUs (Intel Xeon).", "r²SCAN+SOC single point with band energies (8 atoms, 48 k-points, with a search for the band edges over many further k-points): 5 s on 16 vCPUs (AMD EPYC).", "r²SCAN+SOC ground state and band symmetries (8 atoms, 4×4×4 k-mesh): 52 s on 16 vCPUs (Intel Xeon).", "r²SCAN+SOC single point with independent-particle optics (8 atoms, 105 k-points, 2,835-point k-mesh for the optics, 192 bands): 6.6 min on 16 vCPUs (Intel Xeon).", "r²SCAN single point with independent-particle optics (8 atoms, 105 k-points, 2,835-point k-mesh for the optics, 96 bands): 43 s on 16 vCPUs (AMD EPYC).", "r²SCAN single point with independent-particle optics (8 atoms, 96 k-points, 24-point k-mesh for the optics, 96 bands, k·p interpolation between the k-points): 30 s on 4 vCPUs (AMD EPYC).", "Together these used 2.6 vCPU-hours."]}}